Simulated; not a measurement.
{"formula": "PbB4O7", "space_group": "Pmn2_1", "property": "point defect", "of": {"defect": "Pb vacancy"}, "method": {"name": "HSE06 supercell at one k-point, with the atoms held where r²SCAN left them after a search in PBEsol, and corrected for its size", "program": "VASP 6.6.1, with our DFT code for the band gap and the permittivities, and pydefect 0.10.1 for the correction", "known_error": "This sort of defect wasn't checked systematically, but donors' levels deeper than 0.1 eV were 0.3 eV from measured ones on average, and anion vacancies' 0.5 eV; it binds localised holes less deeply than our study in r²SCAN, by up to 2 eV in the widest gaps."}, "notes": ["Charges from +2 to −2 were calculated, in a supercell of 120 atoms whose images lie 9.6 Å apart. There, at one mean-value k-point, away from Γ, VASP relaxed 39 defect structures with PBEsol, and then, with r²SCAN, the best at each charge that the defect held. A relaxation stops, often at its first step in the second functional, once it is predicted to gain under 4 meV more in the first or 8 meV in the second, and that gain is counted. One that runs out of steps may have up to 50 meV left. The size correction (after Kumagai and Oba) uses a static permittivity of 12 to 22 by axis.", "At a charge of 0 or above, the vacancy's holes can bond the anions around it in many ways. So further starting structures brought those anions together, or moved one towards the empty site. The most promising new structures, if any, were also relaxed in r²SCAN, and count where it finds them clearly lower. A still lower one isn't ruled out.", "Each charge's spin was chosen at a k-point that splits degenerate levels, and in PBEsol unless another came close there, so a higher one may be the true one. Only the nearest neighbours are listed, so longer bonds may be left out.", "In such a compound of Pb, HSE06's gap may be too wide as well as too narrow, and the levels' depths err with it.", "The remaining notes are on the crystal's structure and ground state.", "The gap in r²SCAN is typically 20 to 30% too narrow, by our tests.", "With spin–orbit coupling a gap in r²SCAN is usually too narrow, so it needn't be nearer the real one than the gap without."], "caution": "Some of these results are doubtful; see the notes after them.", "structure": {"cell": {"a": 10.858, "b": 4.46, "c": 4.249}, "sites": [["Pb", "2a", 0, 0.1962, 0], ["B", "4b", 0.1221, 0.6741, 0.4926], ["B", "4b", 0.2485, 0.8233, 0.9653], ["O", "2a", 0, 0.7641, 0.3852], ["O", "4b", 0.1367, 0.7304, 0.8245], ["O", "4b", 0.1446, 0.3609, 0.419], ["O", "4b", 0.2194, 0.872, 0.3197]], "relaxed_in": "r²SCAN", "starting_structure": "a measured one from the Crystallography Open Database"}, "values": {"host_band_gap_eV": 5.63, "stable_charges": null, "transition_levels": [{"charges": "+2/-2", "above_valence_band_eV": null, "below_conduction_band_eV": null}]}, "ground_state": {"method": "r²SCAN", "program": "our DFT code", "energy_above_hull_meV_per_atom": 0, "magnetic_order": "none"}, "notes_on_the_results": {"notes": ["VASP then ran HSE06 on five of the defect's structures and on the perfect cell, with the atoms held. Those are the states that were stable in r²SCAN or might become so, and the hybrid hasn't tested any other charge. The valence-band top is the perfect cell's highest level, moved by r²SCAN's step from its k-point to the true top, and the gap of 5.6 eV is HSE06's by our DFT code. These values leave out spin–orbit coupling, which narrows the ground state's gap by 0.58 eV.", "As the Fermi level rises through the gap, the defect's charge seems to go from +2 to −2. (+2/−2) isn't settled: at a charge of 0, a further hole may well be held like the one before it, but this method can't show by how much. The charge of +2 may not be stable at all, since the state at a charge of −1 may lie lower.", "Counting from the valence-band top, the study from r²SCAN's energies, in the same gap, has (+2/−1) unsettled at 0.24 eV; (−1/−2) at 1.24 eV. That study's energy at a charge of −1 isn't plain r²SCAN's, whose self-interaction tends to spread a carrier. The trapped hole's energy is taken from its orbital, as calculated in the same structure without that carrier. Not all of that study's levels are settled.", "At a charge of −2, its 10 nearest O (at first 2.48 to 3.02 Å away) move about 0.05 Å outwards. At a charge of +2, with two unpaired electrons and 98% of the atoms' spin on two O, one O atom nearby moves 1.7 Å towards the site, and then has 1 O at 1.22 Å, while one other O atom moves 1.6 Å towards the site.", "At a charge of +2, HSE06 leaves a force of 1.7 eV/Å, net of any in the perfect cell, on an atom, so that state might gain up to some tenths of an eV by relaxing. With self-interaction taken out, the study in r²SCAN traps a hole 1.24 eV from the valence-band top, at a charge of −1. Methods can differ by half an eV or more on such a carrier, even on one structure.", "These further numbers aren't settled. A state at a charge of −1 isn't counted, since a carrier is bound less than in r²SCAN with its self-interaction taken out. If it is counted, then by HSE06's own states, at +2, +1, 0, −1 and −2, (0/−1) lies 0.18 eV inside the valence band, the metastable (−1/−2) lies 0.28 eV above the valence-band top and (+2/−2) lies 0.47 eV above the valence-band top."]}, "run_times": {"this_property": ["Our DFT code, r²SCAN single point (24 atoms, 60 k-points): 11 s on 4 vCPUs (AMD EPYC).", "Our DFT code, HSE06 single point with band energies (24 atoms, 36 k-points, bands at 3 k-points): 42 s on 16 vCPUs (AMD EPYC).", "Our DFT code, r²SCAN single point with band energies (24 atoms, 147 k-points, bands at 4 k-points): 23 s on 4 vCPUs (Intel Xeon).", "Our DFT code, r²SCAN DFPT Γ-point phonons, permittivity and Born charges with their ground state (24 atoms, 60 k-points, further k-points of its own for the field's response): 50 s on 16 vCPUs (AMD EPYC).", "pydefect, finite-size charge corrections, 39 runs: 1 to 8 s each on 4 vCPUs (AMD EPYC), summing to 96 s.", "Its runs, timed or not, include those on the perfect crystal, and the semilocal search for the defect's structures."]}}